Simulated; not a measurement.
{"formula": "YTiIr2Al", "space_group": "I-4m2", "property": "orbital make-up of the electronic states", "method": {"name": "r²SCAN, with Löwdin's projections of the states", "program": "our DFT code", "known_error": "In our tests on 61 crystals, our DFT code and VASP agreed within 0.05 eV on a centre and 1 point on a share nine times in ten, but another choice of orbitals often changes a share by 10 to 60% of itself, and typically moves a centre by 0.1 eV, or by 0.3 for an early metal's d and 0.7 for a metal's p."}, "notes": ["Our DFT code projects the states on free atoms' orbitals, made orthogonal by Löwdin's method, and our own script averages over energy, so counts and shares are approximate.", "A shell's centre is the mean energy of the middle 80% of its filled states, over all its element's atoms, and its marks are the means around their 10% and 90% points. Its count includes its share of the bonds, so a formally empty shell has one too.", "Energies are from the Fermi level, and states are counted down to −12 eV, or −17 for Y 4d, Ti 3d and Al 3p. A shell may have gaps between its marks, so its centre is a mean and needn't be a level. Weight in a distant band can pull a mark far out, and the centre too.", "Densities of states are of both spins, and are converged to about 5%, except beside narrow peaks and in dips. Those at the Fermi level are averaged over about 0.1 eV, so beside a steep edge they take in its tail.", "The rest of the states lies in shells that aren't named, such as most elements' outer s, or in no orbital, as between the atoms. Most metals' empty p shells aren't projected on, so their neighbours' counts and shares take in part of that weight.", "The d shell of Y is wide enough to take in part of the neighbours' states, so its weight in the filled states and at the Fermi level can be too high.", "These states are calculated without spin–orbit coupling, which would split Ir 5d."], "values": {"filled_shells": {"Y 4d": {"electrons_per_atom": 1.9, "centre_eV": -2.89, "lower_mark_eV": -5.4, "upper_mark_eV": -0.3}, "Ti 3d": {"electrons_per_atom": 2.8, "centre_eV": -2.46, "lower_mark_eV": -4.6, "upper_mark_eV": -0.4}, "Ir 5d": {"electrons_per_atom": 8.1, "centre_eV": -3.18, "lower_mark_eV": -4.5, "upper_mark_eV": -1.8}, "Al 3p": {"electrons_per_atom": 2.2, "centre_eV": -3.58, "lower_mark_eV": -5.8, "upper_mark_eV": -0.7}}, "states_at_the_fermi_level_per_eV_per_atom": 0.72, "mean_states_per_eV_per_atom_in_ranges_from_the_fermi_level": {"−1.5 to 0 eV": 0.47, "−0.3 to 0 eV": 0.56, "0 to 0.3 eV": 0.83, "0 to 1.5 eV": 0.65}, "shares_at_the_fermi_level_percent": {"Ti 3d": 26, "Y 4d": 20, "Ir 5d": 18, "Al 3p": 18, "the rest": 18}, "states_at_the_fermi_level_per_eV_per_atom_of_its_element": {"Y 4d": 0.71, "Ti 3d": 0.96, "Ir 5d": 0.33, "Al 3p": 0.64}}, "structure": {"cell": {"a": 4.021, "c": 11.392}, "sites": [["Y", "2a", 0, 0, 0], ["Ti", "2c", 0, 0.5, 0.25], ["Ir", "4e", 0, 0, 0.3852], ["Al", "2d", 0, 0.5, 0.75]], "relaxed_in": "r²SCAN", "starting_structure": "a calculated one from the Alexandria database"}, "ground_state": {"method": "r²SCAN", "program": "our DFT code", "energy_above_hull_meV_per_atom": 25, "magnetic_order": "none"}, "notes_on_the_results": {"notes": ["Within 1.5 eV of the Fermi level the density of states, per eV and atom and averaged over about 0.1 eV, is highest (0.96) at +0.30 eV. It stays above half of that from −0.23 to +0.97 eV. Within 1.5 eV of the Fermi level it is lowest (0.35) at −1.05 eV."]}, "run_times": {"this_property": ["Our DFT code, r²SCAN single point with density of states (5 atoms, 9×9×9 k-mesh, 17×17×17 k-mesh for the density of states): 56 s on 4 vCPUs (AMD EPYC)."]}}